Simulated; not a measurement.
{"material": "amorphous AlPO₄ on SiGe₃", "family": "amorphous insulators on silicon, germanium and other cubic channels", "design": {"channel": "SiGe3", "host": "Al", "guest": "P", "share": 0.5, "nitrogen": 0}, "what": "one periodic stack of amorphous AlPO₄ and SiGe₃(001), with two interfaces", "formula": "Al23Ge64O108P23Si24", "method": "A stack is periodic, with two abrupt interfaces on SiGe₃(001), and has no native oxide, interlayer, hydrogen or fixed charge. The insulator has just enough extra anions to take the electrons of the faces' cut bonds. The channel is an unstrained, ordered cell of eight atoms, and not a random alloy. The insulator was melted and quenched between the faces by the learned potential PET-MAD, with every mass set to 25 u, under restraints that keep the channel whole, its back bonds free of anions, the anions apart and the film unpolarised. Then r²SCAN relaxed it for up to about eight steps at one k-point, with the channel's inner planes held, and lined up the two sides by the potentials at their atoms. The insulator's edges are medians over 6 cells of the glass alone, which PET-MAD quenched and r²SCAN relaxed. They are from PBE0 with 1/ε∞ of exact exchange, in one snapshot of PET-MAD's zero-point and 300 K vibrations. The channel's edges are HSE06's at r²SCAN's lattice, with the valence edge raised as spin–orbit coupling raises r²SCAN's. The code is our DFT code, but for the channel's lattice and spin–orbit shift and the glass's ε∞, which are VASP's.", "check_against_measurements": {"summary": "This method failed its check, against internal photoemission from one group on 12 channels and photoemission from seven groups on silicon. Between channels, a change in the insulator's conduction edge over the channel's valence edge was 0.68 eV off (root mean square), where 0.5 was allowed and predicting no change gives 0.70. A change of insulator was 0.69 eV off for electrons, against 0.64, and 0.87 for holes, against 0.92. Without silica, both were about twice as far off as predicting no change. Against internal photoemission, the conduction edges of insulators other than silica lay 0.5 eV too low on silicon, on average, and 0.5 eV too high on germanium. Barriers for holes were 0.7 eV too high on average, and Al₂O₃'s and HfO₂'s on silicon 0.9 to 2.3 eV too high. Nine of the alloy channels weren't compared, SiGe among them. The channel's gap, which the barrier for electrons subtracts, is unchecked, as are the density, the permittivity and the bonds.", "properties": {}}, "caveats": ["The potential feels no long-range field, and it sets where the ions near the interface end up, and so the interface's dipole. Melting eight pairs again in r²SCAN moved their mean barriers by up to 0.7 eV, and the standard errors leave that out.", "A stack has a gap if r²SCAN gives it over 0.3 eV at its one k-point. The others are averaged in, and the mean is unsound if they are the majority.", "By our own rule, a cell is partly crystallised if its cations' strongest Bragg peak is over half a perfect crystal's. Glassy ones have 0.15 to 0.4 of it, and some lie between.", "The hybrid's gaps of these glasses can miss those of real films by about 2 eV either way. Silica's is 9.9 eV against a measured 8.9 (Afanas'ev and Stesmans, 2000)."], "this_stack": {"electron_barrier_ev": 3.874, "hole_barrier_ev": 4.375, "r2scan_gap_at_one_k_point_ev": 0.414}, "mean_of_all_stacks": {"electron_barrier_ev": 3.928, "hole_barrier_ev": 4.32, "percent_with_a_gap": 50.0}, "partly_crystallised": false, "strongest_bragg_peak_of_the_cations": 0.198, "mean_atom_of_the_channel_faces": {"bonds_to_insulator_anions": 1.938, "bonds_to_insulator_cations": 0.062, "bonds_along_the_face": 0.125, "share_with_under_four_bonds": 0.062}, "largest_force_left_ev_angstrom": 1.151, "quench_ps": 13.8, "structure_from_learned_potential": {"lattice_angstrom": [[11.229, 0.0, 0.0], [0.0, 11.229, 0.0], [0.0, 0.0, 34.312]], "sites_fractional": [["Ge", 0.0158, 0.0144, 0.4069], ["Ge", 0.2256, 0.2422, 0.405], ["Ge", 0.9875, 0.4798, 0.4059], ["Ge", 0.2801, 0.7943, 0.4073], ["Ge", 0.4873, 0.0053, 0.3996], ["Ge", 0.7588, 0.2793, 0.4112], ["Ge", 0.4903, 0.49, 0.403], ["Ge", 0.7564, 0.7719, 0.4081], ["Ge", 0.364, 0.1341, 0.3629], ["Ge", 0.3733, 0.6365, 0.3674], ["Ge", 0.8613, 0.1234, 0.3712], ["Ge", 0.8789, 0.6344, 0.369], ["Si", 0.1272, 0.3815, 0.3641], ["Si", 0.1291, 0.882, 0.3658], ["Si", 0.633, 0.3829, 0.365], ["Si", 0.6254, 0.881, 0.3653], ["Si", 0.2483, 0.0011, 0.3253], ["Si", 0.2518, 0.5057, 0.3274], ["Si", 0.7493, 0.0011, 0.3274], ["Si", 0.755, 0.5075, 0.3274], ["Ge", 0.9958, 0.2486, 0.3288], ["Ge", 0.0067, 0.7524, 0.3277], ["Ge", 0.5045, 0.2553, 0.3272], ["Ge", 0.504, 0.7528, 0.3266], ["Ge", 0.1264, 0.1236, 0.2864], ["Ge", 0.3736, 0.3764, 0.2864], ["Ge", 0.1264, 0.6236, 0.2864], ["Ge", 0.3736, 0.8764, 0.2864], ["Ge", 0.6264, 0.1236, 0.2864], ["Ge", 0.8736, 0.3764, 0.2864], ["Ge", 0.6264, 0.6236, 0.2864], ["Ge", 0.8736, 0.8764, 0.2864], ["Ge", 0.0014, 0.9986, 0.2445], ["Ge", 0.2486, 0.2514, 0.2445], ["Ge", 0.0014, 0.4986, 0.2445], ["Ge", 0.2486, 0.7514, 0.2445], ["Ge", 0.5014, 0.9986, 0.2445], ["Ge", 0.7486, 0.2514, 0.2445], ["Ge", 0.5014, 0.4986, 0.2445], ["Ge", 0.7486, 0.7514, 0.2445], ["Ge", 0.3736, 0.1236, 0.2036], ["Ge", 0.3736, 0.6236, 0.2036], ["Ge", 0.8736, 0.1236, 0.2036], ["Ge", 0.8736, 0.6236, 0.2036], ["Si", 0.1264, 0.3764, 0.2036], ["Si", 0.1264, 0.8764, 0.2036], ["Si", 0.6264, 0.3764, 0.2036], ["Si", 0.6264, 0.8764, 0.2036], ["Si", 0.2486, 0.9986, 0.1636], ["Si", 0.2486, 0.4986, 0.1636], ["Si", 0.7486, 0.9986, 0.1636], ["Si", 0.7486, 0.4986, 0.1636], ["Ge", 0.0014, 0.2514, 0.1636], ["Ge", 0.0014, 0.7514, 0.1636], ["Ge", 0.5014, 0.2514, 0.1636], ["Ge", 0.5014, 0.7514, 0.1636], ["Ge", 0.1264, 0.1236, 0.1227], ["Ge", 0.3736, 0.3764, 0.1227], ["Ge", 0.1264, 0.6236, 0.1227], ["Ge", 0.3736, 0.8764, 0.1227], ["Ge", 0.6264, 0.1236, 0.1227], ["Ge", 0.8736, 0.3764, 0.1227], ["Ge", 0.6264, 0.6236, 0.1227], ["Ge", 0.8736, 0.8764, 0.1227], ["Ge", 0.0041, 0.9926, 0.0782], ["Ge", 0.2487, 0.2504, 0.0797], ["Ge", 0.9989, 0.4988, 0.0798], ["Ge", 0.2577, 0.7424, 0.0804], ["Ge", 0.5009, 0.9982, 0.0827], ["Ge", 0.7509, 0.2508, 0.0811], ["Ge", 0.5083, 0.4908, 0.078], ["Ge", 0.7574, 0.7473, 0.078], ["Ge", 0.3697, 0.1151, 0.0413], ["Ge", 0.3753, 0.6076, 0.0354], ["Ge", 0.8607, 0.1121, 0.0398], ["Ge", 0.8798, 0.6178, 0.0327], ["Si", 0.1235, 0.3724, 0.0389], ["Si", 0.1357, 0.8635, 0.0391], ["Si", 0.6463, 0.3789, 0.0364], ["Si", 0.6288, 0.8817, 0.0428], ["Si", 0.2792, 0.9656, 0.0], ["Si", 0.208, 0.5195, 0.9985], ["Si", 0.7383, 0.055, 0.9832], ["Si", 0.7768, 0.4706, 0.9786], ["Ge", 0.9739, 0.2598, 0.0011], ["Ge", 0.0714, 0.6937, 0.9976], ["Ge", 0.5295, 0.2144, 0.0057], ["Ge", 0.491, 0.7678, 0.0031], ["P", 0.4645, 0.9741, 0.6806], ["P", 0.3459, 0.728, 0.6913], ["Al", 0.2589, 0.5101, 0.659], ["O", 0.0444, 0.7649, 0.6699], ["O", 0.8057, 0.8699, 0.666], ["P", 0.4367, 0.4979, 0.8083], ["O", 0.697, 0.2729, 0.4573], ["O", 0.4779, 0.047, 0.718], ["O", 0.0723, 0.9125, 0.86], ["O", 0.6308, 0.3771, 0.6264], ["O", 0.5864, 0.0912, 0.5091], ["Al", 0.8642, 0.1824, 0.9238], ["Al", 0.7832, 0.5757, 0.541], ["O", 0.4334, 0.0374, 0.6452], ["Al", 0.8601, 0.0591, 0.8425], ["P", 0.0257, 0.5804, 0.7736], ["O", 0.1674, 0.9962, 0.714], ["O", 0.3972, 0.1182, 0.5463], ["O", 0.7476, 0.169, 0.9554], ["O", 0.3774, 0.8674, 0.9884], ["P", 0.6051, 0.6281, 0.4684], ["O", 0.242, 0.0338, 0.9621], ["O", 0.1436, 0.1144, 0.8855], ["Al", 0.6206, 0.6621, 0.851], ["O", 0.2096, 0.0393, 0.8195], ["Al", 0.0861, 0.7996, 0.9045], ["O", 0.2993, 0.5014, 0.4901], ["O", 0.5269, 0.7378, 0.4703], ["O", 0.5313, 0.409, 0.9017], ["O", 0.806, 0.8647, 0.4448], ["O", 0.7918, 0.9372, 0.9638], ["O", 0.262, 0.7534, 0.4553], ["O", 0.4557, 0.4736, 0.7648], ["O", 0.5387, 0.3459, 0.5632], ["O", 0.4416, 0.6678, 0.7149], ["Al", 0.9551, 0.8718, 0.6489], ["O", 0.7106, 0.2176, 0.5791], ["Al", 0.4403, 0.312, 0.874], ["O", 0.2189, 0.4717, 0.9522], ["P", 0.1997, 0.4181, 0.5751], ["O", 0.7062, 0.7707, 0.9063], ["O", 0.1211, 0.5597, 0.6785], ["O", 0.37, 0.9506, 0.8614], ["P", 0.7157, 0.9683, 0.6714], ["O", 0.5319, 0.5191, 0.4541], ["Al", 0.3872, 0.8029, 0.4837], ["P", 0.2616, 0.5942, 0.5197], ["P", 0.1045, 0.0388, 0.8508], ["O", 0.546, 0.7299, 0.9559], ["Al", 0.3391, 0.3673, 0.4663], ["O", 0.2215, 0.73, 0.7139], ["O", 0.0968, 0.3821, 0.8965], ["O", 0.9126, 0.5611, 0.5109], ["O", 0.6566, 0.772, 0.8165], ["O", 0.3377, 0.7036, 0.5214], ["O", 0.4848, 0.1681, 0.8753], ["O", 0.7291, 0.3826, 0.8036], ["O", 0.6868, 0.394, 0.9501], ["O", 0.601, 0.0636, 0.999], ["P", 0.6993, 0.419, 0.6674], ["O", 0.2258, 0.2686, 0.4547], ["Al", 0.5703, 0.1956, 0.4715], ["Al", 0.8909, 0.9188, 0.9242], ["O", 0.0512, 0.5087, 0.4543], ["Al", 0.4655, 0.5061, 0.7159], ["O", 0.3945, 0.8986, 0.4247], ["P", 0.5743, 0.7895, 0.9166], ["P", 0.2068, 0.3605, 0.9249], ["O", 0.0744, 0.4664, 0.7607], ["O", 0.7588, 0.589, 0.8613], ["O", 0.1264, 0.6274, 0.5114], ["O", 0.0431, 0.9478, 0.933], ["Al", 0.5313, 0.0561, 0.7661], ["O", 0.8565, 0.0517, 0.8937], ["O", 0.7401, 0.4416, 0.565], ["O", 0.7866, 0.9506, 0.5662], ["P", 0.6601, 0.3449, 0.5834], ["O", 0.004, 0.0131, 0.6635], ["Al", 0.1214, 0.0896, 0.937], ["O", 0.6297, 0.1974, 0.7661], ["O", 0.1891, 0.2508, 0.9487], ["O", 0.2302, 0.4229, 0.6182], ["O", 0.0034, 0.1016, 0.8286], ["O", 0.6137, 0.9763, 0.8448], ["Al", 0.5019, 0.0193, 0.8786], ["P", 0.8652, 0.8398, 0.5639], ["O", 0.5114, 0.7206, 0.8836], ["O", 0.9512, 0.4289, 0.8434], ["O", 0.2823, 0.3297, 0.5539], ["O", 0.8929, 0.5833, 0.7864], ["O", 0.9892, 0.1694, 0.9559], ["O", 0.2618, 0.5466, 0.5616], ["P", 0.6804, 0.9038, 0.8142], ["O", 0.5459, 0.1104, 0.4303], ["Al", 0.4187, 0.2709, 0.5427], ["Al", 0.9333, 0.8595, 0.4745], ["O", 0.9869, 0.7145, 0.4627], ["O", 0.3564, 0.4449, 0.6888], ["P", 0.5477, 0.3968, 0.9457], ["O", 0.8843, 0.3124, 0.8982], ["Al", 0.6904, 0.0587, 0.5859], ["O", 0.8967, 0.3866, 0.9806], ["O", 0.2886, 0.8296, 0.8065], ["O", 0.7216, 0.293, 0.685], ["P", 0.0143, 0.6013, 0.4853], ["P", 0.7428, 0.253, 0.7922], ["O", 0.0139, 0.6701, 0.7337], ["Al", 0.2254, 0.6932, 0.8292], ["O", 0.9227, 0.7768, 0.9039], ["O", 0.321, 0.6666, 0.6526], ["O", 0.4066, 0.0192, 0.7928], ["O", 0.7072, 0.0483, 0.6359], ["O", 0.5416, 0.9219, 0.9176], ["O", 0.3818, 0.3871, 0.417], ["O", 0.6021, 0.4773, 0.692], ["O", 0.5921, 0.9042, 0.6774], ["O", 0.4309, 0.9282, 0.5109], ["O", 0.6676, 0.598, 0.5059], ["P", 0.0664, 0.0691, 0.7009], ["P", 0.322, 0.9528, 0.8203], ["O", 0.5513, 0.5568, 0.8227], ["O", 0.7422, 0.0478, 0.7064], ["P", 0.9649, 0.4172, 0.8874], ["O", 0.4924, 0.4853, 0.9722], ["O", 0.4524, 0.2889, 0.4913], ["O", 0.8826, 0.3736, 0.4198], ["O", 0.0205, 0.972, 0.4554], ["O", 0.8353, 0.2369, 0.7594], ["O", 0.9332, 0.8512, 0.5251], ["O", 0.306, 0.3547, 0.8963], ["O", 0.1073, 0.7233, 0.9501], ["O", 0.113, 0.1332, 0.3984], ["O", 0.8034, 0.4891, 0.6567], ["O", 0.5588, 0.9863, 0.5703], ["O", 0.6397, 0.9486, 0.7738], ["O", 0.6943, 0.6441, 0.4339], ["O", 0.4251, 0.3751, 0.8275], ["O", 0.5036, 0.2658, 0.9565], ["Al", 0.8263, 0.6502, 0.9088], ["Al", 0.8251, 0.5011, 0.8234], ["P", 0.0961, 0.6764, 0.6984], ["O", 0.7972, 0.7195, 0.5627], ["O", 0.9515, 0.8408, 0.5984], ["O", 0.9411, 0.5326, 0.9076], ["O", 0.0997, 0.6605, 0.8], ["O", 0.7627, 0.1746, 0.8272], ["O", 0.7841, 0.5968, 0.9568], ["O", 0.3305, 0.5794, 0.8163], ["Al", 0.7378, 0.1946, 0.7218], ["O", 0.0762, 0.4153, 0.5619], ["P", 0.4909, 0.0268, 0.5343], ["O", 0.3772, 0.8631, 0.6877], ["O", 0.8137, 0.9303, 0.8187], ["O", 0.1827, 0.7158, 0.8759]]}, "structure_after_r2scan": {"lattice_angstrom": [[11.229, 0.0, 0.0], [0.0, 11.229, 0.0], [0.0, 0.0, 34.312]], "sites_fractional": [["Ge", 0.0141, 0.0115, 0.4072], ["Ge", 0.222, 0.2386, 0.4064], ["Ge", 0.9833, 0.4736, 0.4057], ["Ge", 0.2738, 0.7878, 0.4072], ["Ge", 0.4821, 0.997, 0.4016], ["Ge", 0.7565, 0.2778, 0.4114], ["Ge", 0.4867, 0.4857, 0.4021], ["Ge", 0.7513, 0.7656, 0.4076], ["Ge", 0.362, 0.1299, 0.365], ["Ge", 0.3717, 0.634, 0.3675], ["Ge", 0.8579, 0.1201, 0.3723], ["Ge", 0.8785, 0.6316, 0.3695], ["Si", 0.1261, 0.3779, 0.365], ["Si", 0.1275, 0.8819, 0.3661], ["Si", 0.6319, 0.3806, 0.3654], ["Si", 0.6217, 0.8778, 0.3662], ["Si", 0.2476, 0.0006, 0.3253], ["Si", 0.2495, 0.5031, 0.3272], ["Si", 0.7467, 0.9989, 0.3275], ["Si", 0.7535, 0.5058, 0.3272], ["Ge", 0.9938, 0.2459, 0.3291], ["Ge", 0.0059, 0.7513, 0.3275], ["Ge", 0.5019, 0.2517, 0.3274], ["Ge", 0.5016, 0.7509, 0.3262], ["Ge", 0.1264, 0.1236, 0.2864], ["Ge", 0.3736, 0.3764, 0.2864], ["Ge", 0.1264, 0.6236, 0.2864], ["Ge", 0.3736, 0.8764, 0.2864], ["Ge", 0.6264, 0.1236, 0.2864], ["Ge", 0.8736, 0.3764, 0.2864], ["Ge", 0.6264, 0.6236, 0.2864], ["Ge", 0.8736, 0.8764, 0.2864], ["Ge", 0.0014, 0.9986, 0.2445], ["Ge", 0.2486, 0.2514, 0.2445], ["Ge", 0.0014, 0.4986, 0.2445], ["Ge", 0.2486, 0.7514, 0.2445], ["Ge", 0.5014, 0.9986, 0.2445], ["Ge", 0.7486, 0.2514, 0.2445], ["Ge", 0.5014, 0.4986, 0.2445], ["Ge", 0.7486, 0.7514, 0.2445], ["Ge", 0.3736, 0.1236, 0.2036], ["Ge", 0.3736, 0.6236, 0.2036], ["Ge", 0.8736, 0.1236, 0.2036], ["Ge", 0.8736, 0.6236, 0.2036], ["Si", 0.1264, 0.3764, 0.2036], ["Si", 0.1264, 0.8764, 0.2036], ["Si", 0.6264, 0.3764, 0.2036], ["Si", 0.6264, 0.8764, 0.2036], ["Si", 0.2486, 0.9986, 0.1636], ["Si", 0.2486, 0.4986, 0.1636], ["Si", 0.7486, 0.9986, 0.1636], ["Si", 0.7486, 0.4986, 0.1636], ["Ge", 0.0014, 0.2514, 0.1636], ["Ge", 0.0014, 0.7514, 0.1636], ["Ge", 0.5014, 0.2514, 0.1636], ["Ge", 0.5014, 0.7514, 0.1636], ["Ge", 0.1264, 0.1236, 0.1227], ["Ge", 0.3736, 0.3764, 0.1227], ["Ge", 0.1264, 0.6236, 0.1227], ["Ge", 0.3736, 0.8764, 0.1227], ["Ge", 0.6264, 0.1236, 0.1227], ["Ge", 0.8736, 0.3764, 0.1227], ["Ge", 0.6264, 0.6236, 0.1227], ["Ge", 0.8736, 0.8764, 0.1227], ["Ge", 0.0087, 0.9884, 0.0807], ["Ge", 0.2488, 0.2532, 0.0805], ["Ge", 0.9919, 0.5009, 0.0776], ["Ge", 0.2561, 0.7434, 0.081], ["Ge", 0.4997, 0.9977, 0.0843], ["Ge", 0.7558, 0.2437, 0.0829], ["Ge", 0.5038, 0.4953, 0.0797], ["Ge", 0.7516, 0.7547, 0.0765], ["Ge", 0.3712, 0.1129, 0.0424], ["Ge", 0.3682, 0.6051, 0.0363], ["Ge", 0.8743, 0.1092, 0.0431], ["Ge", 0.8862, 0.6449, 0.0289], ["Si", 0.1243, 0.3744, 0.0388], ["Si", 0.1349, 0.865, 0.0394], ["Si", 0.6454, 0.3759, 0.0423], ["Si", 0.6083, 0.8766, 0.0403], ["Si", 0.2738, 0.9718, 0.0021], ["Si", 0.2062, 0.5229, 0.9992], ["Si", 0.7648, 0.031, 0.9897], ["Si", 0.7627, 0.4428, 0.9891], ["Ge", 0.9835, 0.2498, 0.0046], ["Ge", 0.0786, 0.7015, 0.9954], ["Ge", 0.5143, 0.2402, 0.0113], ["Ge", 0.4708, 0.7612, 0.0022], ["P", 0.4678, 0.9691, 0.6796], ["P", 0.3478, 0.722, 0.6908], ["Al", 0.2511, 0.509, 0.656], ["O", 0.0442, 0.7738, 0.6706], ["O", 0.8118, 0.874, 0.664], ["P", 0.4298, 0.4934, 0.8052], ["O", 0.6935, 0.2672, 0.4575], ["O", 0.4804, 0.0446, 0.7166], ["O", 0.0793, 0.9153, 0.8569], ["O", 0.6331, 0.3703, 0.6261], ["O", 0.5858, 0.0914, 0.512], ["Al", 0.8531, 0.1798, 0.9301], ["Al", 0.7779, 0.5687, 0.5387], ["O", 0.4291, 0.029, 0.6445], ["Al", 0.8606, 0.0695, 0.8439], ["P", 0.0314, 0.5872, 0.7727], ["O", 0.1601, 0.0118, 0.7029], ["O", 0.3932, 0.1127, 0.5473], ["O", 0.7384, 0.1464, 0.9626], ["O", 0.3648, 0.8701, 0.9877], ["P", 0.6003, 0.6222, 0.4677], ["O", 0.2333, 0.0536, 0.9674], ["O", 0.1493, 0.1161, 0.8843], ["Al", 0.6106, 0.6671, 0.8421], ["O", 0.2139, 0.0453, 0.8179], ["Al", 0.0934, 0.8027, 0.9009], ["O", 0.2957, 0.4982, 0.4894], ["O", 0.5245, 0.7327, 0.4706], ["O", 0.5162, 0.4135, 0.9048], ["O", 0.7981, 0.8593, 0.4447], ["O", 0.8305, 0.9267, 0.9664], ["O", 0.2554, 0.7443, 0.4551], ["O", 0.4371, 0.4569, 0.7627], ["O", 0.5338, 0.3386, 0.5646], ["O", 0.4371, 0.6555, 0.7153], ["Al", 0.9574, 0.8711, 0.6437], ["O", 0.7105, 0.2127, 0.5783], ["Al", 0.427, 0.3158, 0.8758], ["O", 0.2318, 0.475, 0.9535], ["P", 0.1932, 0.4166, 0.5725], ["O", 0.7053, 0.7508, 0.9185], ["O", 0.1173, 0.5644, 0.6773], ["O", 0.3708, 0.9537, 0.8607], ["P", 0.7199, 0.9706, 0.669], ["O", 0.5254, 0.5148, 0.4535], ["Al", 0.3842, 0.8024, 0.4809], ["P", 0.2575, 0.5938, 0.5178], ["P", 0.1089, 0.0431, 0.8491], ["O", 0.5152, 0.7246, 0.9531], ["Al", 0.3393, 0.3645, 0.4659], ["O", 0.2229, 0.7307, 0.7131], ["O", 0.0756, 0.4238, 0.9049], ["O", 0.9089, 0.5581, 0.5098], ["O", 0.6477, 0.7885, 0.8137], ["O", 0.3339, 0.7028, 0.5204], ["O", 0.473, 0.1718, 0.8812], ["O", 0.7322, 0.3859, 0.801], ["O", 0.683, 0.4072, 0.9503], ["O", 0.6404, 0.9815, 0.0081], ["P", 0.696, 0.4166, 0.6664], ["O", 0.2264, 0.2644, 0.4563], ["Al", 0.5683, 0.1904, 0.4723], ["Al", 0.9068, 0.9237, 0.9226], ["O", 0.0501, 0.503, 0.454], ["Al", 0.4555, 0.4934, 0.7135], ["O", 0.3901, 0.8892, 0.4276], ["P", 0.5717, 0.7823, 0.9171], ["P", 0.1954, 0.375, 0.9242], ["O", 0.085, 0.4729, 0.7627], ["O", 0.7534, 0.6066, 0.8539], ["O", 0.1212, 0.6254, 0.5105], ["O", 0.0592, 0.9462, 0.9295], ["Al", 0.5322, 0.0652, 0.7636], ["O", 0.8569, 0.058, 0.8958], ["O", 0.7368, 0.436, 0.5643], ["O", 0.7848, 0.9406, 0.5676], ["P", 0.6582, 0.3386, 0.5822], ["O", 0.0099, 0.0167, 0.6479], ["Al", 0.1222, 0.0951, 0.9356], ["O", 0.631, 0.2048, 0.7646], ["O", 0.173, 0.2616, 0.9453], ["O", 0.2147, 0.424, 0.6163], ["O", 0.0044, 0.1075, 0.8293], ["O", 0.6127, 0.9894, 0.8456], ["Al", 0.4998, 0.0227, 0.8798], ["P", 0.8599, 0.8283, 0.5621], ["O", 0.523, 0.7201, 0.8806], ["O", 0.9336, 0.4384, 0.8495], ["O", 0.2804, 0.3266, 0.5545], ["O", 0.8981, 0.5846, 0.7851], ["O", 0.9851, 0.1591, 0.9585], ["O", 0.2563, 0.5444, 0.56], ["P", 0.6798, 0.9193, 0.8144], ["O", 0.5387, 0.0964, 0.4345], ["Al", 0.4145, 0.2654, 0.5421], ["Al", 0.9278, 0.8533, 0.4728], ["O", 0.9818, 0.709, 0.4609], ["O", 0.3439, 0.4392, 0.6863], ["P", 0.542, 0.4051, 0.9481], ["O", 0.8792, 0.3111, 0.9048], ["Al", 0.6883, 0.0534, 0.5833], ["O", 0.8828, 0.3631, 0.9866], ["O", 0.2937, 0.8339, 0.8052], ["O", 0.7328, 0.2939, 0.684], ["P", 0.0105, 0.5971, 0.4838], ["P", 0.744, 0.2552, 0.7904], ["O", 0.018, 0.6737, 0.7335], ["Al", 0.2289, 0.6978, 0.8271], ["O", 0.9235, 0.7872, 0.897], ["O", 0.3211, 0.6643, 0.6519], ["O", 0.4126, 0.0241, 0.7925], ["O", 0.7052, 0.0508, 0.6342], ["O", 0.5493, 0.9169, 0.9164], ["O", 0.3808, 0.3806, 0.4167], ["O", 0.5932, 0.4598, 0.6922], ["O", 0.5977, 0.9041, 0.6766], ["O", 0.4299, 0.9244, 0.5107], ["O", 0.6595, 0.5887, 0.5057], ["P", 0.0979, 0.0895, 0.6748], ["P", 0.3259, 0.9576, 0.819], ["O", 0.5473, 0.5583, 0.8148], ["O", 0.7471, 0.0482, 0.7048], ["P", 0.9407, 0.4262, 0.8934], ["O", 0.4918, 0.4912, 0.9764], ["O", 0.4512, 0.2854, 0.4918], ["O", 0.8796, 0.3702, 0.4225], ["O", 0.0163, 0.9661, 0.4555], ["O", 0.8397, 0.2339, 0.7592], ["O", 0.9248, 0.842, 0.5234], ["O", 0.2837, 0.3661, 0.8918], ["O", 0.0914, 0.717, 0.946], ["O", 0.1034, 0.1369, 0.4023], ["O", 0.7924, 0.4996, 0.6584], ["O", 0.5543, 0.9796, 0.571], ["O", 0.6485, 0.9693, 0.7742], ["O", 0.6929, 0.6373, 0.4346], ["O", 0.4275, 0.3779, 0.829], ["O", 0.5003, 0.2742, 0.9606], ["Al", 0.8229, 0.6696, 0.8971], ["Al", 0.8229, 0.5049, 0.8199], ["P", 0.0969, 0.6818, 0.6971], ["O", 0.7884, 0.7106, 0.5618], ["O", 0.9501, 0.8224, 0.5956], ["O", 0.888, 0.5342, 0.9139], ["O", 0.0979, 0.6702, 0.8004], ["O", 0.763, 0.182, 0.8269], ["O", 0.7931, 0.5838, 0.9879], ["O", 0.3273, 0.5775, 0.8149], ["Al", 0.7471, 0.1943, 0.7198], ["O", 0.0711, 0.4105, 0.5582], ["P", 0.4875, 0.022, 0.5347], ["O", 0.3874, 0.8552, 0.6899], ["O", 0.8129, 0.9367, 0.8224], ["O", 0.1943, 0.7196, 0.8747]]}, "definitions": "The barrier for holes is the channel's valence edge less the insulator's, and that for electrons is the insulator's conduction edge less the channel's. By our own rule, the glass's valence edge passes over one filled level for every 20 anions, which in oxides usually puts it 0.2 to 0.7 eV under the highest, and with nitrogen can put it further. Its conduction edge passes over up to as many empty levels that are spread over fewer than ten atoms.", "run_times": ["r²SCAN and HSE06 on the channel's crystal in our DFT code (8 atoms): 227 s on 16 vCPUs (AMD EPYC).", "melt, quench and vibrations of the glass with PET-MAD, 6 runs (114 atoms): 1,860 to 2,666 s each on 4 vCPUs (AMD EPYC, Intel Xeon).", "r²SCAN relaxation of the glass in our DFT code, 6 runs (114 atoms): 264 to 468 s each on 16 vCPUs (AMD EPYC, Intel Xeon).", "levels of the glass in our DFT code, once with HSE06 and twice with dielectric-dependent PBE0, 6 runs (114 atoms): 201 to 422 s each on 16 vCPUs (AMD EPYC).", "melt and quench of the insulator on the channel with PET-MAD, 10 runs (242 atoms): 917 to 1,650 s each on 16 vCPUs (AMD EPYC).", "r²SCAN relaxation of the stack in our DFT code, 10 runs (242 atoms): 209 to 518 s each on 16 vCPUs (AMD EPYC, Intel Xeon)."]}